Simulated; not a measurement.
{"series": "Ni(CH2CHCH2)(Cp)* → Ni(cyclo[CCHCHCHCH])(CH2CHCH2)* + H* (Cp is cyclopentadienyl, C5H5) on NiSi(111)", "what_changes": "the layer that covers the face", "about": "These values are gathered from the members' own records, and the series may have further members that aren't given here. A pair of members is compared in the methods that have both. The methods disagree on it if two put it in opposite orders, each by more than any stated margin, and it's otherwise too close to tell if one is within that margin. Signs are counted likewise. A percentage is null where the mean size is within the margin. Agreement between methods doesn't show that they're right.", "quantities": [{"quantity": "the top above the free molecule, in eV", "methods_and_checks": ["Plane-wave PAW DFT. rev-vdW-DF2 made the structures and vibrations, from starts that learned potentials proposed, and r²SCAN+rVV10, optB88-vdW and RPBE are single points on those structures. optB88-vdW is close kin to rev-vdW-DF2, so their agreement shows little. RPBE has no dispersion, so it binds large fragments too weakly, to the slab and to each other. A star marks what is adsorbed. Energies are electronic, with no zero-point energy unless they say so. PET-MAD ran with D3 dispersion. A covered cell keeps its whole layer, and no barrier to getting through that is counted. Against 15 barriers of small molecules on Ru, Rh, Ir and NiAl, derived from measurements (three are those of functionals that match molecular beams, one of them RPBE), the mean absolute error was 0.41 eV (46% of the mean size) in rev-vdW-DF2, 0.50 (55%) in r²SCAN+rVV10, 0.35 (39%) in optB88-vdW and 0.16 (18%) in RPBE. On average rev-vdW-DF2 put the 7 from the gas 0.56 eV (77%) too low, the 5 splittings on the surface 0.29 eV (31%) too low and the 3 recombinations 0.28 eV (22%) too high. In rev-vdW-DF2, 29 differences between them of over 0.2 eV (0.87 on average) were 58% off, and 86% had the right sign. So rev-vdW-DF2 missed our pass mark (0.2 eV and 25%, with differences under 50% off and 85% right in sign). RPBE met it. Trends between faces are barely tested. No measured case had a halogen, a precursor or a large ligand, or was on Mo or a silicide. That check is of clean faces. Among spectators only two values were checked, water's binding among O on Ru and CO's barrier to burning among O on Rh (with 0.44 of a layer, against the measured 0.5), and the mean absolute error was 0.18 eV (20% of the mean size) in rev-vdW-DF2, 0.33 (37%) in r²SCAN+rVV10, 0.18 (21%) in optB88-vdW and 0.27 (30%) in RPBE. These are too few for a pass."], "members": [{"member": "none", "r²SCAN+rVV10": -0.97, "optB88-vdW": -0.87, "RPBE": 0.68}, {"member": "CH2CHCH2*, 2 in the cell, or 1.7 a nm²", "note": "Its own record lists doubts.", "rev-vdW-DF2": -0.91, "r²SCAN+rVV10": -1.12, "optB88-vdW": -0.96, "RPBE": 0.81}, {"member": "(Cp)*, 3 in the cell, or 1.9 a nm² (Cp is cyclopentadienyl, C5H5)", "rev-vdW-DF2": -0.67, "r²SCAN+rVV10": -0.87, "optB88-vdW": -0.83, "RPBE": 1.14}, {"member": "H*, 3 in the cell, or 2.6 a nm²", "note": "Its own record lists doubts. ", "rev-vdW-DF2": -0.27, "r²SCAN+rVV10": -0.38, "optB88-vdW": -0.33, "RPBE": 0.95}, {"member": "N(CH3)2*, 3 in the cell, or 2.6 a nm²", "note": "Its own record lists doubts. ", "rev-vdW-DF2": -0.17, "r²SCAN+rVV10": -0.4, "optB88-vdW": -0.22, "RPBE": 2.39}, {"member": "Si*, 3 in the cell, or 2.6 a nm²", "rev-vdW-DF2": -0.47, "r²SCAN+rVV10": -0.6, "optB88-vdW": -0.5, "RPBE": 1.02}, {"member": "CH3*, 4 in the cell, or 3.5 a nm²", "note": "Its own record lists doubts. ", "rev-vdW-DF2": 0.02, "r²SCAN+rVV10": -0.05, "optB88-vdW": -0.06, "RPBE": 2.05}, {"member": "I*, 5 in the cell, or 4.3 a nm²", "note": "Its own record lists doubts. ", "rev-vdW-DF2": 0.07, "r²SCAN+rVV10": -0.04, "optB88-vdW": -0.05, "RPBE": 1.84}, {"member": "Cl*, 6 in the cell, or 5.2 a nm²", "note": "Its own record lists doubts. ", "rev-vdW-DF2": 0.4, "r²SCAN+rVV10": 0.39, "optB88-vdW": 0.3, "RPBE": 1.99}, {"member": "Ni*, 9 in the cell, or 7.8 a nm²", "note": "Its own record lists doubts.", "rev-vdW-DF2": -2.93, "r²SCAN+rVV10": -3.53, "optB88-vdW": -2.74, "RPBE": -0.72}]}]}